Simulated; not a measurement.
{"material": "amorphous Ta₄₄Ti₃₀Si₂₁La₅ oxide", "nominal_atomic_percent": {"La": 1.56, "O": 68.7, "Si": 6.57, "Ta": 13.77, "Ti": 9.39}, "how_its_cells_were_made": "The learned potential PET-MAD-S 1.6 cooled 6 melts of about 100 atoms (starting temperature 4100 to 4400 K) at 91 to 97 K/ps, with its pressure corrected to DFT's, to 45% of their starting temperature, and then to 300 K in a few ps. VASP, in r²SCAN+rVV10 without spin, then relaxed each glass's atoms and volume at 0 K. Springs kept the hot anions from pairing. So fast a quench leaves more disorder than a real glass has, and the composition may really crystallise or unmix.", "cell": "Number 4 of 6. One cell's values scatter about the glass's.", "atoms_in_the_cell": {"La": 2, "O": 68, "Si": 6, "Ta": 14, "Ti": 9}, "structure": {"method": "A learned potential's quench, last relaxed in r²SCAN+rVV10 by our DFT code.", "cubic_cell_side_angstrom": 10.928, "positions_angstrom": {"La": [[3.48, 10.08, 6.78], [1.11, 0.95, 1.54]], "O": [[8.78, 8.17, 9.48], [8.61, 3.74, 2.07], [1.96, 1.21, 6.24], [10.15, 4.98, 3.96], [10.7, 1.65, 7.71], [3.59, 4.92, 2.0], [6.28, 8.73, 0.75], [3.46, 0.32, 4.47], [7.71, 5.81, 9.27], [9.18, 2.47, 4.88], [7.41, 1.47, 1.37], [9.71, 1.92, 0.22], [9.09, 6.08, 5.98], [7.57, 4.32, 5.15], [1.13, 1.02, 9.82], [5.0, 5.65, 9.52], [10.64, 8.0, 0.65], [1.65, 7.33, 2.76], [6.17, 3.68, 8.29], [3.64, 4.77, 7.4], [9.03, 3.96, 7.41], [3.14, 4.32, 10.33], [7.49, 10.18, 8.51], [5.05, 8.1, 3.08], [3.44, 1.98, 1.89], [10.51, 10.2, 2.45], [5.38, 9.78, 5.19], [9.9, 4.74, 9.92], [5.84, 3.07, 3.34], [3.11, 2.95, 4.52], [7.62, 9.22, 2.85], [2.68, 6.09, 4.98], [8.02, 10.67, 6.11], [7.59, 3.48, 10.64], [7.36, 0.63, 3.75], [1.52, 9.66, 10.92], [3.57, 7.76, 0.55], [3.47, 10.72, 9.43], [8.27, 1.78, 8.67], [3.77, 7.77, 7.14], [1.84, 6.22, 0.23], [5.99, 10.81, 10.54], [6.11, 7.97, 9.16], [10.45, 5.58, 1.1], [2.58, 9.69, 2.17], [10.93, 7.09, 9.14], [3.15, 2.42, 8.09], [7.7, 8.03, 5.25], [0.65, 3.81, 6.12], [0.61, 7.47, 5.26], [8.34, 6.94, 1.09], [1.1, 1.45, 3.7], [6.53, 1.91, 6.05], [7.43, 6.18, 3.33], [5.68, 6.07, 1.09], [2.85, 8.7, 4.73], [1.39, 9.66, 8.28], [5.25, 10.73, 2.4], [8.4, 9.92, 0.55], [9.67, 7.57, 3.35], [9.99, 10.39, 9.35], [5.37, 0.53, 8.01], [1.04, 3.3, 0.97], [4.78, 2.13, 10.06], [6.14, 6.25, 7.14], [1.05, 3.81, 8.94], [5.27, 5.91, 4.83], [9.89, 8.73, 6.83]], "Si": [[8.37, 2.64, 0.84], [2.33, 1.49, 4.68], [6.27, 6.43, 8.79], [1.94, 7.39, 4.35], [1.85, 10.5, 9.6], [4.9, 0.6, 9.58]], "Ta": [[4.3, 3.64, 8.94], [4.01, 3.31, 2.91], [3.92, 5.91, 0.38], [7.07, 6.13, 5.26], [9.72, 4.08, 5.69], [9.18, 5.55, 2.49], [4.03, 6.19, 6.31], [9.49, 6.57, 10.35], [9.46, 8.9, 1.86], [3.98, 9.68, 3.35], [7.14, 9.85, 4.71], [0.88, 4.58, 10.7], [1.29, 2.67, 7.48], [7.25, 2.38, 4.47]], "Ti": [[7.23, 0.72, 7.54], [10.07, 1.18, 9.39], [7.87, 3.79, 8.88], [7.23, 9.18, 9.97], [1.81, 8.1, 1.07], [9.78, 7.64, 5.34], [10.49, 8.78, 8.5], [6.4, 7.46, 1.98], [6.79, 10.7, 1.45]]}}, "density": {"method": "The volume that VASP's r²SCAN+rVV10 gave after the learned potential's quench.", "known_error": "It was 4% from the measured density (root mean square) in 45 oxide glasses and dense films.", "g_per_cm3": 5.72}, "thermal_conductivity": {"method": "Calculated by the harmonic theory of Allen and Feldman, in r²SCAN+rVV10 without spin, by our plane-wave PAW DFT code. That relaxed the cell's atoms again at its volume, to 0.003 eV/Å, and found its force constants by perturbation theory, at 500 eV and Γ. They were interpolated to 4×4×4 wavevectors, with the long-ranged forces of the Born charges. A mode's diffusivity sums its couplings to the others by the heat flux, and we gave that sum's delta function a Gaussian's standard deviation of 1.2 meV, which is four spacings of the lower half of the modes. The modes have Bose–Einstein statistics, and the structure is frozen at every temperature. Anharmonicity, the long free paths of sound waves, any electrons' heat and a film's interfaces are left out.", "known_error": "It usually reads low, and it failed its check on films. For about 55 bulk oxide glasses at room temperature, it gave a median 0.8 of the measured value, and 0.65 to 1.1 for eight in ten. About a quarter of those were measured as diffusivities, which we multiplied by our own heat capacities. For 19 oxide and nitride films the median was 0.8 too, but that range was 0.5 to 1.6, and it predicted the changes between one laboratory's films no better than assuming none. In–Zn and In–Ga–Zn oxides read 0.45 to 0.75, and no oxide of Hf or Zr could be checked. Other temperatures are nearly unchecked, and the cold values can be much lower still, as Si₃N₄'s was at 100 K.", "at_300_k_w_per_m_k": 0.74, "along_x_y_and_z_at_300_k_w_per_m_k": [0.728, 0.753, 0.738], "by_temperature_w_per_m_k": {"100 K": 0.365, "150 K": 0.505, "200 K": 0.607, "250 K": 0.683, "300 K": 0.74, "400 K": 0.817, "500 K": 0.863, "600 K": 0.892}}, "dielectric_response": {"method": "Perturbation theory in r²SCAN+rVV10 by our DFT code, on a shifted 2×2×2 mesh, with the ions' part from the harmonic modes at Γ. One soft mode can dominate that part in a cell.", "known_error": "These weren't themselves checked against measurements. In 356 oxide cells both constants were a median 2% above those of a method in VASP, whose static constant erred by about 25% against measured oxides. That one was 1.6 to 1.8 times too high for five of nine films with much La or Zr, and only 0.4 to 0.6 of the four highest measured constants, those of Nb₂O₅, SrTa₂O₆, LaLuO₃ and a bismuth borate.", "electronic_dielectric_constant": 4.11, "static_dielectric_constant": 15.9, "mean_born_charges_e": {"La": 4.54, "O": -2.33, "Si": 3.94, "Ta": 5.75, "Ti": 5.04}}, "run_times": ["r²SCAN+rVV10 relaxation, perturbation theory with a field and Allen–Feldman sums in our DFT code (99 atoms): 627 s on 16 vCPUs (AMD EPYC)."]}